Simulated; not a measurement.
{"formula": "GdNiSn", "space_group": "Pnma", "property": "a calculation that gave no result", "of": {"calculation": "the Boltzmann equation for a magnet"}, "method": {"name": "An attempt at harmonic phonons and their coupling to each spin's electrons by linear response in PBEsol, without spin–orbit coupling, and then at the Boltzmann equation", "program": "dft"}, "notes": ["The remaining notes are on the crystal's structure and ground state.", "r²SCAN can choose the wrong magnetic order in a metal."], "caution": "The crystal's structure or ground state is in some doubt; see the notes after the results.", "structure": {"cell": {"a": 7.243, "b": 4.476, "c": 7.641}, "sites": [["Gd", "4c", -0.0157, 0.25, 0.1994], ["Ni", "4c", 0.1975, 0.25, 0.5856], ["Sn", "4c", 0.3137, 0.25, 0.9129]], "relaxed_in": "r²SCAN", "starting_structure": "a measured one from the Crystallography Open Database"}, "ground_state": {"method": "r²SCAN", "program": "dft", "energy_above_hull_meV_per_atom": 0, "magnetic_order": "antiferromagnetic"}, "notes_on_the_results": {"notes": ["It was stopped before it finished.", "The remaining notes are on the crystal's structure and ground state.", "Learned potentials relaxed some other structures of this formula and put them higher, and DFT didn't calculate them, so one may still be lower."]}, "run_times": {"this_calculation": ["PBEsol single point (24 atoms, 24 k-points, spin-polarised): 29 s on 4 vCPUs (Intel Xeon).", "PBEsol single point (24 atoms, 192 k-points, spin-polarised): 33 s on 16 vCPUs (Intel Xeon).", "PBEsol relaxation (24 atoms, 84 k-points, spin-polarised, 5 steps): 31 s on 16 vCPUs (Intel Xeon).", "PBEsol DFPT electron–phonon coupling with its ground state and Boltzmann resistivity, unfinished (24 atoms, 32 k-points, 4-point q-mesh, spin-polarised): 20 h on 60 vCPUs (Intel Xeon).", "Together these used 1200 vCPU-hours."]}}